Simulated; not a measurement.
{"property": "capture of carriers at a defect's level", "host": "monoclinic ZrO₂", "formula": "ZrO2", "space_group": "P2_1/c", "defect": "Sr on a site of Zr", "symbol": "Sr_Zr", "level": "(+2/+1)", "method": "Every value is calculated by DFT, and not measured, in our plane-wave PAW DFT code. Each is under its method's name: the screened hybrid HSE06; DD-r²SCAN, which is r²SCAN with a share of 1/ε∞ = 0.206 of unscreened exact exchange; the middle-range hybrid HISS; or plain r²SCAN, whose gap is too narrow. The cell has 144 sites, on r²SCAN's lattice, with one mean-value k-point and smooth cutoffs centred on 510 eV (HSE06 and HISS) and 540 eV (DD-r²SCAN and r²SCAN). Each charge's start came from a search of many sites, shapes and spins in r²SCAN and HSE06, on an earlier build. HSE06 relaxed those starts. To find two states that a downhill path joins, one charge's structure is then given the other charge and relaxed. Each method relaxed both states at those spins, and followed each along the line through the minima, with closed shells kept unpolarised. Lower electronic states were searched for at both minima's structures, and not at the other points. The points take a looser SCF tolerance than the default, which moved a test's energy by under 0.2 meV. Where the carrier leaves its orbital on the defect, the difference of the two curves is extended as a straight line. Levels have Kumagai and Oba's correction (Phys. Rev. B 89, 195205), and count from that method's own band edges. The ions beyond the cell are added, as a second vibration that a point charge displaces, to the relaxation energies, Huang–Rhys factors, light, barriers and cross-sections. Cross-sections follow Alkauskas, Yan and Van de Walle (Phys. Rev. B 90, 075202), on each method's anharmonic curves. All take HSE06's electron–phonon coupling with the bands within 26 meV of the edge, uncorrected for the cell's charge, and a point charge's Sommerfeld factor at HSE06's harmonic mean mass. That analysis is by our own code. There is no spin–orbit coupling, dispersion term, vibrational entropy or narrowing of the gap by vibrations.", "lab_check": {"result": "This kind missed most of the marks that were set before it was compared with measurements. Only its levels passed. The figures are HSE06's, mostly for Si, Ge and GaN, and no gate oxide or silicon nitride was checked.", "levels": "Passed in HSE06 and DD-r²SCAN, and missed in the other two. 55 of 57 were found, and missed by 0.13 eV on average (10% of the gap), and by up to 0.67. DD-r²SCAN's missed by 0.13, HISS's by 0.18 and r²SCAN's by 0.28. Differences within a host missed by 0.14 eV, which is 90% of their mean size, though those over 0.2 eV had the right sign in 93% of pairs. The only three in oxides (Ga₂O₃ and ZnO) were all about 0.4 eV too shallow (34 to 71% of their depth). HSE06's gaps of GaN and AlN are 8% too narrow, and the other hybrids' 5 to 16% too wide. Oxides' gaps may be further off.", "relaxation_energies": "Missed. 20 were too large by 0.17 eV on average (53% of the measured mean), as an offset and not a factor, and the other hybrids' were larger still. In GaN about 0.07 eV of that comes from how the measured ones are defined. Changes within a host were good to 28%, and those over 0.1 eV had the right sign in 96% of pairs. Ten phonon energies were 37% too low, largely as they leave out the ions beyond the cell.", "light": "Missed. All 16 energies were too low, by 0.45 eV on average (17%; DD-r²SCAN's missed by 12% and HISS's by 11%) and by up to 1.3 in ZnO, though changes over 0.2 eV within a host all had the right sign. Ten widths in GaN were within 11% on average, but their order was unreliable.", "cross_sections": "Missed badly. 30 of 44 got a value. The 16 that release under three times their relaxation energy were off by a median factor of 10, and by up to 10⁵. The other 14 were off by a median factor of about 6,000, and by up to 10¹⁰ or more, nearly all too low, as were all 7 at attractive centres.", "barriers": "Missed. The cross-sections' own had a value for only 11, which missed by 0.02 eV on average, or as much as their size. Of the 16 classical barriers on the curves, 8 were under 0.1 eV, and the rest were 0.12 to 2.3 eV. So a high barrier or a small cross-section here doesn't show that the real capture is slow."}, "known_error": "A random sample, of 69 levels of 25 defects, was repeated in HSE06 in a cell about twice as large, at one k-point. In gaps over 2 eV the levels moved by 0.3% of the gap on average, the relaxation energies by 1.5% of their mean and the barriers by 5% of theirs. In narrower gaps those were 1.3%, 7% and 27%, the last mostly in a few cases. Cross-sections typically moved under twofold, but at worst by over 10⁵ (in Ge). By the later, fuller set of those repeats, about one in nine distances between the minima, and one in seven Huang–Rhys factors, moved by 10% or more. Searching 26 crossings in all coordinates changed their barriers by about 20% of their mean, and lowered 5 by over 0.1 eV. In a small cell, VASP's HSE06 repeated 172 sums of the two relaxation energies to 0.3% of their mean in the wider gaps, and to 0.5% in the narrower. In one more it ended in another electronic state, and was 55% higher. A barrier that rests on an extended curve is rough. Searching 61 defects again, with three times the random moves, found a lower state at 7 of their 183 stable charges (4%).", "definitions": "Q is the mass-weighted distance along the straight line from the higher charge's minimum (x = 0) to the lower's (x = 1). A charge's relaxation energy is its energy at the other's structure above its own minimum. Its phonon energy is from the cell's curvature along Q about that minimum, and its Huang–Rhys factor counts the phonons in its relaxation. A barrier on the curves is the least classical energy at which the two states meet, with the carrier at its band's edge. Tunnelling or a crossing off the line can make a real activation energy far lower, and a repulsive centre's field adds to it. Marcus's is (released − λ)²/4λ, for the mean relaxation energy λ, where the two are within twofold. A capture is inverted if it releases more than the final charge's relaxation energy. Light's energies are vertical ones, between the level and that band's edge. They're given where they lie in the gap and both charges keep the carrier on the defect, and don't show that it glows. A width is at half height, for a Gaussian. It takes one vibration along the line for all those in the cell, and so is narrower than they would give wherever soft and stiff ones both take part. A cross-section is for direct capture by many phonons alone, into one final structure, and is the coefficient over √(3kT/m), with the density-of-states mass. It leaves out capture through excited or hydrogen-like states, other vibrations, Auger capture and light, so a real one can be far larger. The carrier is taken to be in its band, though many oxides trap holes by themselves. A host's atom between the sites, with an empty site beside it, has sometimes just swung aside by about 1 Å, with its bonds whole. A small v is a vacancy.", "notes_with_values_in_HSE06_unless_they_name_another_method": ["In this host HSE06 traps a hole with no defect, about 0.18 eV from its band's edge. So a defect binds one only by as much as its level is deeper than that.", "Some of these results are doubtful; see the notes after them."], "band_gap_eV": {"HSE06": 5.29, "DD-r²SCAN": 6.01, "HISS": 6.14, "r²SCAN": 4.15}, "level_above_valence_band_eV": {"HSE06": 0.4, "DD-r²SCAN": 0.8, "HISS": 0.91, "r²SCAN": -0.19}, "distance_between_the_minima_u½Å": {"HSE06": 2.66, "DD-r²SCAN": 2.77, "HISS": 2.87, "r²SCAN": 1.18}, "longest_move_of_an_atom_Å": {"HSE06": 0.21, "DD-r²SCAN": 0.17, "HISS": 0.19, "r²SCAN": 0.06}, "part_of_each_relaxation_energy_from_ions_beyond_the_cell_eV": 0.27, "states": [{"charge": 2, "net_spin_μB": 2, "structure_in_HSE06": "One Sr lies on a 7-fold site of Zr, with 7 O at 2.33 to 2.55 Å. Of the host's other atoms, these have drawn together: O–O from 2.58 to 1.47 Å. Of the host's other atoms, these have drawn apart: O–Zr from 2.05 to 2.74 Å.", "relaxation_is_a_rough_one_from_an_extended_curve_in": "HSE06, DD-r²SCAN, HISS and r²SCAN", "relaxation_energy_eV": {"HSE06": 1.16, "DD-r²SCAN": 1.14, "HISS": 1.42, "r²SCAN": 0.38}, "phonon_energy_meV": {"HSE06": 33, "DD-r²SCAN": 34, "HISS": 34, "r²SCAN": 20}, "Huang_Rhys_factor": {"HSE06": 30.0, "DD-r²SCAN": 29.0, "HISS": 36.0, "r²SCAN": 8.5}}, {"charge": 1, "net_spin_μB": 1, "structure_in_HSE06": "One Sr lies on a 7-fold site of Zr, with 7 O at 2.34 to 2.56 Å. Of the host's other atoms, these have drawn together: O–O from 2.58 to 1.47 Å. Of the host's other atoms, these have drawn apart: O–Zr from 2.05 to 2.75 Å.", "relaxation_energy_eV": {"HSE06": 1.39, "DD-r²SCAN": 1.42, "HISS": 1.5, "r²SCAN": 0.55}, "phonon_energy_meV": {"HSE06": 37, "DD-r²SCAN": 36, "HISS": 37, "r²SCAN": 41}, "Huang_Rhys_factor": {"HSE06": 34.0, "DD-r²SCAN": 35.0, "HISS": 37.0, "r²SCAN": 10.0}}], "electron_capture": {"reaction": "Sr_Zr(+2) + e⁻ → Sr_Zr(+1)", "centre": "attractive", "energy_released_eV": {"HSE06": 4.89, "DD-r²SCAN": 5.21, "HISS": 5.23, "r²SCAN": 4.34}, "barrier_rests_on_an_extended_curve_in": "HSE06, DD-r²SCAN, HISS and r²SCAN", "barrier_on_the_curves_eV": {"DD-r²SCAN": "over 2.5", "HISS": "over 2.5", "r²SCAN": "over 2.5"}, "Marcus's_barrier_eV": {"HSE06": "over 2.5", "DD-r²SCAN": "over 2.5", "HISS": 2.43, "r²SCAN": "over 2.5"}, "emitted_light_eV": {"HSE06": 3.49, "DD-r²SCAN": 3.79, "HISS": 3.73, "r²SCAN": 3.79}, "its_width_at_0_K_eV": {"HSE06": 0.61, "DD-r²SCAN": 0.6, "HISS": 0.6, "r²SCAN": 0.5}, "doubts_on_the_cross_section": "In HSE06 the capture releases over three times its relaxation energy, where one vibration gives far too little, and other routes usually take over. An attractive centre often captures much faster through its hydrogen-like states.", "direct_multiphonon_cross_section_at_300_K_cm²": {"HSE06": "under 1e-24", "DD-r²SCAN": "under 1e-24", "HISS": "under 1e-24", "r²SCAN": "under 1e-24"}, "in_HSE06": {"coupling_eV_per_u½Å": 0.011, "coupling_taken_at": "Sr_Zr(+2)", "Sommerfeld_factor_at_300_K": 19.0}}, "hole_capture": {"reaction": "Sr_Zr(+1) + h⁺ → Sr_Zr(+2)", "centre": "repulsive", "energy_released_eV": {"HSE06": 0.4, "DD-r²SCAN": 0.8, "HISS": 0.91, "r²SCAN": -0.19}, "barrier_rests_on_an_extended_curve_in": "HSE06, DD-r²SCAN, HISS and r²SCAN", "barrier_on_the_curves_eV": {"DD-r²SCAN": 0.03, "HISS": 0.05}, "Marcus's_barrier_eV": {"HSE06": 0.15, "DD-r²SCAN": 0.05, "HISS": 0.05, "r²SCAN": 0.23}, "absorbed_light_that_frees_the_carrier_eV": {"HSE06": 1.8, "DD-r²SCAN": 2.22, "HISS": 2.41, "r²SCAN": 0.36}, "direct_multiphonon_cross_section_at_300_K_cm²": {"HSE06": 2.4e-18, "DD-r²SCAN": 1.2e-16, "HISS": 5.8e-17, "r²SCAN": 7.2e-21}, "its_range_among_the_hybrids_in_decades": 1.7, "in_HSE06": {"coupling_eV_per_u½Å": 0.062, "coupling_taken_at": "Sr_Zr(+2)", "Sommerfeld_factor_at_300_K": 0.0033, "coefficient_at_300_K_cm³_per_s": 1.5e-11, "cross_section_cm²": {"150 K": 6.6e-20, "450 K": 1.4e-17}, "its_activation_energy_near_300_K_eV": 0.13}}, "agreement_between_methods": {"the_level_lies": {"in the gap's lower half": "HSE06, DD-r²SCAN and HISS", "outside the gap": "r²SCAN"}, "the_lower_barrier_on_the_curves_is": {"the hole's": "HSE06, DD-r²SCAN, HISS and r²SCAN"}, "the_electron's_capture_is": {"inverted": "HSE06, DD-r²SCAN, HISS and r²SCAN"}, "the_hole's_capture_is": {"not inverted": "HSE06, DD-r²SCAN, HISS and r²SCAN"}, "range_of_λ_among_the_hybrids_as_percent_of_its_mean": 14}, "atoms_in_HSE06": {"orbital_that_takes_the_carrier": "By Löwdin's projections at x = 0.5 and one k-point, which can make like atoms differ, it has 54% on O4 (mostly p) and 21% on O9 (mostly p), and 7% on the half of the atoms that is furthest from the defect.", "bonds_and_near_distances_that_change_most_Å_from_+2_to_+1": ["O4–O9 2.42 → 2.77", "O4–Zr1 2.174 → 1.998", "Zr2–O11 2.154 → 2.282", "Zr2–O4 2.126 → 2.017", "O8–Zr1 2.147 → 2.244", "Zr1–O10 2.119 → 2.208", "Zr3–O9 2.111 → 2.025"], "columns": "atom | place at x = 0, in Å from the defect's middle | move to x = 1, in Å | moments at x = 0 and 1, in μB | Bader charges likewise", "nearest_atoms": ["Sr1 | 0.00 0.00 0.00 | 0.02 -0.01 -0.02 | 0.05 0.03 | 1.64 1.62", "O1 | 0.95 1.56 1.44 | 0.01 0.01 0.00 | 0.00 0.00 | -1.38 -1.38", "O3 | 1.38 -1.16 1.65 | 0.01 0.00 0.01 | 0.00 0.00 | -1.37 -1.37", "O4 | -0.84 -1.01 -2.08 | 0.10 0.17 -0.03 | 0.69 0.00 | -0.91 -1.33", "O5 | 1.33 1.57 -1.36 | 0.01 0.02 0.00 | 0.00 0.00 | -1.38 -1.38", "O6 | 1.74 -1.27 -1.21 | 0.06 -0.01 0.03 | 0.02 0.00 | -1.38 -1.39", "O7 | -1.24 -2.00 0.96 | 0.00 0.00 0.00 | 0.00 0.00 | -0.73 -0.73", "Zr1 | -2.46 0.38 -2.48 | 0.13 -0.06 0.02 | 0.00 0.00 | 2.71 2.71", "Zr2 | 0.70 -2.30 -2.78 | -0.12 0.07 0.03 | -0.01 0.00 | 2.73 2.73", "O8 | -3.96 1.45 -1.38 | 0.03 -0.01 0.01 | 0.39 0.39 | -1.14 -1.14", "O9 | -1.15 -3.24 -2.97 | 0.03 -0.16 -0.11 | 0.21 0.00 | -1.23 -1.34", "O10 | -3.49 1.45 -3.99 | 0.03 -0.02 0.00 | 0.00 0.00 | -1.38 -1.39", "O11 | 1.70 -3.81 -3.95 | 0.00 0.00 0.00 | 0.00 0.00 | -1.39 -1.39", "Zr3 | -2.33 -4.87 -2.32 | 0.02 0.00 -0.02 | 0.01 0.00 | 2.74 2.73"]}, "curves_in_HSE06": {"columns": "x | Q in u½Å | the cell's energy in eV above its own minimum, of Sr_Zr(+2) | of Sr_Zr(+1). Brackets mark a point that the curve leaves out, as one charge's electrons are changing their state there or before it, and a dash one that wasn't obtained.", "points": ["-1.56 | -4.15 | 2.618 | –", "-1.16 | -3.09 | 1.411 | –", "-0.77 | -2.06 | 0.609 | –", "-0.39 | -1.05 | 0.154 | (1.743)", "0.00 | 0.00 | 0.000 | 1.123", "0.25 | 0.67 | 0.057 | 0.633", "0.50 | 1.33 | 0.216 | 0.282", "0.75 | 2.00 | (0.416) | 0.071", "1.00 | 2.66 | (0.493) | 0.000", "1.35 | 3.60 | (0.645) | 0.141", "1.73 | 4.59 | (1.088) | 0.601", "2.11 | 5.61 | (1.862) | 1.400", "2.51 | 6.67 | (3.031) | 2.599"]}, "host_crystal": {"primitive_cell_Å": ["5.1534 0.0000 -0.0098", "0.0000 5.2249 0.0000", "-0.8617 0.0000 5.2606"], "supercell_matrix": [[-1, -2, -1], [1, -2, 1], [-2, 1, 1]], "nearest_image_Å": 12.5, "means_over_directions_in_r²SCAN": {"optical_permittivity": 4.86, "static_permittivity": 20.1, "mean_longitudinal_optical_phonon_meV": 87}, "masses_of_one_band_and_valley_in_HSE06": {"electron": {"density_of_states": 3.1, "harmonic_mean": 1.4}, "hole": {"density_of_states": 3.3, "harmonic_mean": 2.6}}}, "notes_on_the_results": {"notes_with_values_in_HSE06_unless_they_name_another_method": ["The search for starts, in HSE06 or r²SCAN, met a state well under its own lowest Sr_Zr(+2), at this charge or another, in which the host had rearranged further or another defect had formed. That state wasn't taken as a start.", "This Sr_Zr(+1) lies 0.47 eV above the lowest that was found at that charge, and so is metastable. The level between the two charges' lowest states is at -0.07 eV from the valence band's edge.", "The search for starts, in HSE06 or r²SCAN, met a state well under its own lowest Sr_Zr(+1), at this charge or another, in which the host had rearranged further or another defect had formed. That state wasn't taken as a start.", "In r²SCAN the level lies outside the gap, so one of the two charges would give up its carrier to a band.", "With no defect, this host traps two holes in HSE06 as an O–O bond, and this level is little deeper than that, if at all. "]}, "run_times": ["HSE06 relaxation and search for lower electronic states in our DFT code, 3 runs (144 atoms): 29 to 37 s each on one H100.", "HSE06 in our DFT code: both charges' relaxations, the points of both curves, and the searches for lower electronic states (144 atoms): 223 s on one H100.", "HSE06 relaxation of the perfect supercell, and band edges in the primitive cell, in our DFT code (144 atoms): 16 s on one H200.", "HSE06 electron–phonon couplings with the band edges in our DFT code (144 atoms): 98 s on one H100.", "DD-r²SCAN in our DFT code: both charges' relaxations, the points of both curves, and the searches for lower electronic states (144 atoms): 301 s on one H100.", "DD-r²SCAN relaxation of the perfect supercell, and band edges in the primitive cell, in our DFT code (144 atoms): 24 s on one H200.", "HISS in our DFT code: both charges' relaxations, the points of both curves, and the searches for lower electronic states (144 atoms): 302 s on one H100.", "HISS relaxation of the perfect supercell, and band edges in the primitive cell, in our DFT code (144 atoms): 33 s on one H200.", "r²SCAN in our DFT code: both charges' relaxations, the points of both curves, and the searches for lower electronic states (144 atoms): 1,218 s on 32 vCPUs (AMD EPYC 9755).", "r²SCAN relaxation of the perfect supercell, and band edges in the primitive cell, in our DFT code (144 atoms): 12 s on 32 vCPUs (AMD EPYC)."]}